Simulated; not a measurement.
{"formula": "Co3RhPd", "space_group": "Cmcm", "property": "orbital make-up of the electronic states", "method": {"name": "r²SCAN, with Löwdin's projections of the states", "program": "our DFT code", "known_error": "In our tests on 61 crystals, our DFT code and VASP agreed within 0.05 eV on a centre and 1 point on a share nine times in ten, but another choice of orbitals often changes a share by 10 to 60% of itself, and typically moves a centre by 0.1 eV, or by 0.3 for an early metal's d and 0.7 for a metal's p."}, "notes": ["Our DFT code projects the states on free atoms' orbitals, made orthogonal by Löwdin's method, and our own script averages over energy, so counts and shares are approximate.", "A shell's centre is the mean energy of the middle 80% of its filled states, over all its element's atoms, and its marks are the means around their 10% and 90% points. Its count includes its share of the bonds, so a formally empty shell has one too.", "Energies are from the Fermi level, and states are counted down to −12 eV. A shell may have gaps between its marks, so its centre is a mean and needn't be a level. Weight in a distant band can pull a mark far out, and the centre too.", "Densities of states are of both spins, and are converged to about 5%, except beside narrow peaks and in dips. Those at the Fermi level are averaged over about 0.1 eV, so beside a steep edge they take in its tail.", "The rest of the states lies in shells that aren't named, such as most elements' outer s, or in no orbital, as between the atoms. Most metals' empty p shells aren't projected on, so their neighbours' counts and shares take in part of that weight.", "The remaining notes are on the crystal's structure and ground state.", "r²SCAN puts the magnetic metals Cr, Fe and Co too low in energy beside many of their compounds, so one that has been made can seem unstable, most of all where that element is among its competing phases.", "r²SCAN can give a metal moments that are too large, or that the real one lacks, and can choose the wrong order."], "caution": "The crystal's structure or ground state is in some doubt; see the notes after the results.", "structure": {"cell": {"a": 3.9, "b": 12.439, "c": 5.156}, "sites": [["Co", "4c", 0, 0.3815, 0.25], ["Co", "8f", 0, 0.202, 0.5115], ["Rh", "4c", 0, 0.6159, 0.25], ["Pd", "4a", 0, 0, 0]], "relaxed_in": "r²SCAN", "starting_structure": "a calculated one from the Alexandria database"}, "values": {"filled_shells": {"Co 3d": {"electrons_per_atom": 7.7, "centre_eV": -2.86, "lower_mark_eV": -5.1, "upper_mark_eV": -0.9}, "Rh 4d": {"electrons_per_atom": 8.4, "centre_eV": -2.81, "lower_mark_eV": -5.3, "upper_mark_eV": -0.9}, "Pd 4d": {"electrons_per_atom": 9.3, "centre_eV": -3.32, "lower_mark_eV": -5.3, "upper_mark_eV": -1.1}}, "states_at_the_fermi_level_per_eV_per_atom": 0.75, "mean_states_per_eV_per_atom_in_ranges_from_the_fermi_level": {"−1.5 to 0 eV": 1.25, "−0.3 to 0 eV": 0.69, "0 to 0.3 eV": 0.68, "0 to 1.5 eV": 1.06}, "shares_at_the_fermi_level_percent": {"Co 3d": 64, "Rh 4d": 12, "Pd 4d": 11, "the rest": 14}, "states_at_the_fermi_level_per_eV_per_atom_of_its_element": {"Co 3d": 0.8, "Rh 4d": 0.43, "Pd 4d": 0.41}}, "ground_state": {"method": "r²SCAN", "program": "our DFT code", "energy_above_hull_meV_per_atom": 77, "magnetic_order": "ferromagnetic"}, "notes_on_the_results": {"notes": ["Within 1.5 eV of the Fermi level the density of states, per eV and atom and averaged over about 0.1 eV, is highest (2.01) at the lower end of that range. Within 1.5 eV of the Fermi level it is lowest (0.49) at the upper end of that range.", "The remaining notes are on the crystal's structure and ground state.", "The ground state leaves out spin–orbit coupling, which is strong on Rh, and can change or remove the moments, and with them the order and any gap."]}, "run_times": {"this_property": ["Our DFT code, r²SCAN single point with density of states (10 atoms, 700 k-points, 4,212-point k-mesh for the density of states, spin-polarised): 85 s on 16 vCPUs (AMD EPYC)."]}}